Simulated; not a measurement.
{"formula": "Sr2CuHfS5", "space_group": "Cmc2_1", "property": "band gap", "method": {"name": "HSE06, without phonons or spin–orbit coupling", "program": "dft", "known_error": "In our tests HSE06 closed several narrow gaps, of up to 0.3 eV, and an optical one of 0.75 eV. A zero can also be false where the real crystal has a lower symmetry."}, "notes": ["The calculation keeps the crystal's symmetry, so it could miss a gap that needs orbitals or charges to order, or atoms to pair."], "values": {"band_gap_eV": 0.0}, "structure": {"cell": {"a": 3.824, "b": 17.266, "c": 12.119}, "sites": [["Sr", "4a", 0, 0.1153, 0], ["Sr", "4a", 0, 0.124, 0.3637], ["Cu", "4a", 0, 0.4427, 0.251], ["Hf", "4a", 0, 0.2012, 0.6712], ["S", "4a", 0, 0.0504, 0.6553], ["S", "4a", 0, 0.2947, 0.029], ["S", "4a", 0, 0.305, 0.3154], ["S", "4a", 0, 0.3456, 0.679], ["S", "4a", 0, 0.5003, 0.4144]], "relaxed_in": "r²SCAN", "starting_structure": "a calculated one from the Alexandria database"}, "ground_state": {"method": "r²SCAN", "program": "dft", "energy_above_hull_meV_per_atom": 47, "band_gap_eV": 0.0, "band_gap_with_spin_orbit_eV": 0.0, "magnetic_order": "none"}, "run_times": {"this_property": ["HSE06 single point with band energies (18 atoms, 81 k-points, bands at 8 k-points): 8.4 min on 32 vCPUs (AMD EPYC).", "HSE06 single point (18 atoms, 81 k-points): 5.3 min on 32 vCPUs (AMD EPYC).", "Together these used 7.3 vCPU-hours."]}}